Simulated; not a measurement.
{"formula": "YInAl2", "space_group": "P4/mmm", "property": "plasma frequency and Fermi velocity", "method": {"name": "r²SCAN", "program": "The DFT code and BoltzTraP2 26.3.1", "known_error": "In our tests on 28 metals, its plasma frequencies missed the measured ones by 13% in the median and were mostly too high, most of all in the magnets Fe and FeSn, at 1.7 and 2.6 times the measured."}, "notes": ["BoltzTraP2 interpolated the bands from 231 irreducible k-points. The sums over the Fermi surface are at 300 K, without spin–orbit coupling. The plasma frequency is Drude's, unscreened. All electrons are taken to have one mean free path λ, which isn't calculated. Correlations that make electrons heavier are left out."], "values": {"plasma_frequency_eV": 5.95, "rms_fermi_velocity_1e5_m_per_s": 9.32, "resistivity_times_mean_free_path_1e-16_ohm_m2": 14.0, "lowest_plasma_frequency_eV": 5.71, "highest_plasma_frequency_eV": 6.4, "resistivity_times_mean_free_path_along_best_axis_1e-16_ohm_m2": 11.8, "resistivity_times_mean_free_path_along_worst_axis_1e-16_ohm_m2": 15.4}, "structure": {"cell": {"a": 4.395, "c": 4.316}, "sites": [["Y", "1a", 0, 0, 0], ["In", "1c", 0.5, 0.5, 0], ["Al", "2e", 0, 0.5, 0.5]], "relaxed_in": "r²SCAN", "starting_structure": "a calculated one from the Alexandria database"}, "ground_state": {"method": "r²SCAN", "program": "dft", "energy_above_hull_meV_per_atom": 64, "magnetic_order": "none"}, "notes_on_the_results": {"notes": ["The plasma frequency is 5.71 eV in the ab plane and 6.40 along c, with a root mean square of 5.95. On their own k-mesh, these sums have 0.32 states per eV and atom at the Fermi level.", "The resistivity times λ is 15.4 × 10⁻¹⁶ Ω m² in the ab plane and 11.8 along c, with a harmonic mean of 14.0."]}, "run_times": {"this_property": ["r²SCAN single point with band energies, 3 runs (4 atoms, 588 k-points): from 7 s (bands at 100 k-points) to 11 s (bands at 231 k-points) on 4 vCPUs (AMD EPYC), summing to 27 s.", "BoltzTraP2, band interpolation and Boltzmann transport, 2 runs (4 atoms, 3 bands): 8 s (100 irreducible k-points) and 10 s (231 irreducible k-points) on 4 vCPUs (Intel Xeon).", "Together these used 3.0 vCPU-minutes."]}}